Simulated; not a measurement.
{"formula": "BaSnS3", "space_group": "Pnma", "property": "infrared spectrum", "method": {"name": "r²SCAN+rVV10, from the harmonic vibrations at Γ and the Born charges, with the response to a field in r²SCAN", "program": "dft", "known_error": "In our tests of r²SCAN on 200 measured infrared and Raman lines of 41 crystals, half of the frequencies were within 1.6% and nine in ten within 7%, soft ones worst, but no intensity was compared with a measurement."}, "notes": ["By symmetry, the optical modes are 10Ag + 5B1g + 10B2g + 5B3g, seen in Raman spectra alone; 9B1u + 4B2u + 9B3u, seen in infrared spectra alone; and 5Au, seen in neither.", "Only a few kinds of bond are examined in naming a mode's motion, so it may also stretch others.", "The lines are at their harmonic, transverse frequencies. Stability away from Γ wasn't calculated. Intensities are areas, averaged over directions and for a mole of the formula as it's written. A relative one has the largest as 100, and is null where symmetry forbids the line. Brackets give the direction of the field that is absorbed. Only the main shares of the kinetic energy are given.", "The values leave out spin–orbit coupling.", "The remaining notes are on the crystal's structure and ground state.", "The gap in r²SCAN+rVV10 is typically 20 to 30% too narrow, by our tests."], "values": {"infrared_active_lines": 22, "strongest_line_cm-1": 167, "its_intensity_km_per_mol": 669, "total_intensity_km_per_mol": 2173, "highest_polar_longitudinal_frequency_cm-1": 340, "lines": [{"frequency_cm-1": 49, "symmetry": "Au", "relative_intensity": null, "raman_active": false, "kinetic_energy": "Sn 71%, S 24%"}, {"frequency_cm-1": 50, "symmetry": "B1u (∥ c)", "relative_intensity": 0, "raman_active": false, "kinetic_energy": "Sn 55%, S 29%, Ba 16%"}, {"frequency_cm-1": 55, "symmetry": "Ag", "relative_intensity": null, "raman_active": true, "kinetic_energy": "Ba 83%"}, {"frequency_cm-1": 57, "symmetry": "B1g", "relative_intensity": null, "raman_active": true, "kinetic_energy": "Ba 87%"}, {"frequency_cm-1": 64, "symmetry": "Ag", "relative_intensity": null, "raman_active": true, "kinetic_energy": "Sn 45%, Ba 43%"}, {"frequency_cm-1": 69, "symmetry": "B2u (∥ b)", "relative_intensity": 1, "raman_active": false, "kinetic_energy": "Ba 46%, Sn 43%"}, {"frequency_cm-1": 73, "symmetry": "B3g", "relative_intensity": null, "raman_active": true, "kinetic_energy": "Sn 74%, Ba 18%"}, {"frequency_cm-1": 75, "symmetry": "B2g", "relative_intensity": null, "raman_active": true, "kinetic_energy": "Sn 45%, Ba 43%"}, {"frequency_cm-1": 75, "symmetry": "B1g", "relative_intensity": null, "raman_active": true, "kinetic_energy": "Sn 91%"}, {"frequency_cm-1": 78, "symmetry": "B3u (∥ a)", "relative_intensity": 0, "raman_active": false, "kinetic_energy": "Sn 58%, S 31%"}, {"frequency_cm-1": 82, "symmetry": "B3u (∥ a)", "relative_intensity": 1, "raman_active": false, "kinetic_energy": "Ba 86%"}, {"frequency_cm-1": 83, "symmetry": "Au", "relative_intensity": null, "raman_active": false, "kinetic_energy": "Ba 94%"}, {"frequency_cm-1": 85, "symmetry": "B3g", "relative_intensity": null, "raman_active": true, "kinetic_energy": "Ba 81%, Sn 18%"}, {"frequency_cm-1": 88, "symmetry": "B3u (∥ a)", "relative_intensity": 5, "raman_active": false, "kinetic_energy": "Ba 47%, Sn 29%, S 24%"}, {"frequency_cm-1": 92, "symmetry": "B1u (∥ c)", "relative_intensity": 5, "raman_active": false, "kinetic_energy": "Ba 50%, S 26%, Sn 23%"}, {"frequency_cm-1": 94, "symmetry": "B2g", "relative_intensity": null, "raman_active": true, "kinetic_energy": "Ba 67%, Sn 19%"}, {"frequency_cm-1": 101, "symmetry": "B2g", "relative_intensity": null, "raman_active": true, "kinetic_energy": "Ba 52%, Sn 35%"}, {"frequency_cm-1": 108, "symmetry": "Ag", "relative_intensity": null, "raman_active": true, "kinetic_energy": "Ba 49%, Sn 37%"}, {"frequency_cm-1": 117, "symmetry": "B1u (∥ c)", "relative_intensity": 3, "raman_active": false, "kinetic_energy": "Ba 82%"}, {"frequency_cm-1": 135, "symmetry": "Ag", "relative_intensity": null, "raman_active": true, "kinetic_energy": "Sn 57%, S 26%, Ba 16%"}, {"frequency_cm-1": 142, "symmetry": "B2g", "relative_intensity": null, "raman_active": true, "kinetic_energy": "Sn 49%, Ba 28%, S 23%"}, {"frequency_cm-1": 165, "symmetry": "Au", "relative_intensity": null, "raman_active": false, "kinetic_energy": "S 84%, Sn 16%", "motion": "stretches Sn–S"}, {"frequency_cm-1": 167, "symmetry": "B2u (∥ b)", "relative_intensity": 100, "raman_active": false, "kinetic_energy": "S 77%, Sn 19%", "motion": "stretches Sn–S"}, {"frequency_cm-1": 167, "symmetry": "Ag", "relative_intensity": null, "raman_active": true, "kinetic_energy": "S 92%"}, {"frequency_cm-1": 173, "symmetry": "B2g", "relative_intensity": null, "raman_active": true, "kinetic_energy": "S 93%"}, {"frequency_cm-1": 174, "symmetry": "B3g", "relative_intensity": null, "raman_active": true, "kinetic_energy": "S 99%"}, {"frequency_cm-1": 177, "symmetry": "Au", "relative_intensity": null, "raman_active": false, "kinetic_energy": "S 98%", "motion": "stretches Sn–S"}, {"frequency_cm-1": 182, "symmetry": "B1g", "relative_intensity": null, "raman_active": true, "kinetic_energy": "S 87%"}, {"frequency_cm-1": 184, "symmetry": "B1u (∥ c)", "relative_intensity": 15, "raman_active": false, "kinetic_energy": "S 86%"}, {"frequency_cm-1": 184, "symmetry": "B2u (∥ b)", "relative_intensity": 10, "raman_active": false, "kinetic_energy": "S 89%"}, {"frequency_cm-1": 184, "symmetry": "B3u (∥ a)", "relative_intensity": 3, "raman_active": false, "kinetic_energy": "S 88%"}, {"frequency_cm-1": 197, "symmetry": "B1g", "relative_intensity": null, "raman_active": true, "kinetic_energy": "S 99%", "motion": "stretches Sn–S"}, {"frequency_cm-1": 198, "symmetry": "B3g", "relative_intensity": null, "raman_active": true, "kinetic_energy": "S 99%", "motion": "stretches Sn–S"}, {"frequency_cm-1": 210, "symmetry": "B2u (∥ b)", "relative_intensity": 25, "raman_active": false, "kinetic_energy": "S 96%", "motion": "stretches Sn–S"}, {"frequency_cm-1": 211, "symmetry": "Au", "relative_intensity": null, "raman_active": false, "kinetic_energy": "S 95%", "motion": "stretches Sn–S"}, {"frequency_cm-1": 213, "symmetry": "B3u (∥ a)", "relative_intensity": 73, "raman_active": false, "kinetic_energy": "S 70%, Sn 25%", "motion": "stretches Sn–S"}, {"frequency_cm-1": 213, "symmetry": "B1u (∥ c)", "relative_intensity": 0, "raman_active": false, "kinetic_energy": "S 75%, Sn 24%", "motion": "stretches Sn–S"}, {"frequency_cm-1": 223, "symmetry": "Ag", "relative_intensity": null, "raman_active": true, "kinetic_energy": "S 92%"}, {"frequency_cm-1": 235, "symmetry": "B2g", "relative_intensity": null, "raman_active": true, "kinetic_energy": "S 95%"}, {"frequency_cm-1": 242, "symmetry": "B3u (∥ a)", "relative_intensity": 2, "raman_active": false, "kinetic_energy": "S 95%", "motion": "stretches Sn–S"}, {"frequency_cm-1": 247, "symmetry": "Ag", "relative_intensity": null, "raman_active": true, "kinetic_energy": "S 85%, Sn 15%", "motion": "stretches Sn–S"}, {"frequency_cm-1": 251, "symmetry": "B1g", "relative_intensity": null, "raman_active": true, "kinetic_energy": "S 93%", "motion": "stretches Sn–S"}, {"frequency_cm-1": 252, "symmetry": "B3g", "relative_intensity": null, "raman_active": true, "kinetic_energy": "S 93%", "motion": "stretches Sn–S"}, {"frequency_cm-1": 254, "symmetry": "B2g", "relative_intensity": null, "raman_active": true, "kinetic_energy": "S 83%, Sn 17%", "motion": "stretches Sn–S"}, {"frequency_cm-1": 258, "symmetry": "B1u (∥ c)", "relative_intensity": 3, "raman_active": false, "kinetic_energy": "S 90%", "motion": "stretches Sn–S"}, {"frequency_cm-1": 266, "symmetry": "B3u (∥ a)", "relative_intensity": 14, "raman_active": false, "kinetic_energy": "S 90%", "motion": "stretches Sn–S"}, {"frequency_cm-1": 268, "symmetry": "B1u (∥ c)", "relative_intensity": 37, "raman_active": false, "kinetic_energy": "S 71%, Sn 29%", "motion": "stretches Sn–S"}, {"frequency_cm-1": 277, "symmetry": "Ag", "relative_intensity": null, "raman_active": true, "kinetic_energy": "S 86%", "motion": "stretches Sn–S"}, {"frequency_cm-1": 286, "symmetry": "B1u (∥ c)", "relative_intensity": 13, "raman_active": false, "kinetic_energy": "S 94%", "motion": "stretches Sn–S"}, {"frequency_cm-1": 289, "symmetry": "B2g", "relative_intensity": null, "raman_active": true, "kinetic_energy": "S 91%", "motion": "stretches Sn–S"}, {"frequency_cm-1": 295, "symmetry": "Ag", "relative_intensity": null, "raman_active": true, "kinetic_energy": "S 95%", "motion": "stretches Sn–S"}, {"frequency_cm-1": 296, "symmetry": "B2g", "relative_intensity": null, "raman_active": true, "kinetic_energy": "S 96%", "motion": "stretches Sn–S"}, {"frequency_cm-1": 300, "symmetry": "B3u (∥ a)", "relative_intensity": 1, "raman_active": false, "kinetic_energy": "S 96%", "motion": "stretches Sn–S"}, {"frequency_cm-1": 312, "symmetry": "B1u (∥ c)", "relative_intensity": 12, "raman_active": false, "kinetic_energy": "S 91%", "motion": "stretches Sn–S"}, {"frequency_cm-1": 321, "symmetry": "Ag", "relative_intensity": null, "raman_active": true, "kinetic_energy": "S 85%, Sn 15%", "motion": "stretches Sn–S"}, {"frequency_cm-1": 329, "symmetry": "B3u (∥ a)", "relative_intensity": 0, "raman_active": false, "kinetic_energy": "S 71%, Sn 29%", "motion": "stretches Sn–S"}, {"frequency_cm-1": 333, "symmetry": "B2g", "relative_intensity": null, "raman_active": true, "kinetic_energy": "S 82%, Sn 18%", "motion": "stretches Sn–S"}]}, "structure": {"cell": {"a": 8.533, "b": 3.933, "c": 14.56}, "sites": [["Ba", "4c", 0.0775, 0.25, 0.174], ["Sn", "4c", 0.3322, 0.25, 0.9427], ["S", "4c", 0.21, 0.25, 0.7903], ["S", "4c", 0.3387, 0.25, 0.5025], ["S", "4c", 0.4719, 0.25, 0.1011]], "relaxed_in": "r²SCAN+rVV10", "starting_structure": "a calculated one from the Materials Project"}, "ground_state": {"method": "r²SCAN+rVV10", "program": "dft", "energy_above_hull_meV_per_atom": 0, "magnetic_order": "none"}, "notes_on_the_results": {"notes": ["The Born charges, as means over directions and each element's atoms, are 2.80 for Ba, 4.21 for Sn and −2.34 for S. A line's dipole needn't follow from the mean Born charges, since their principal values run from 3.09 to 5.43 for Sn and from −3.15 to −1.64 for S."]}, "run_times": {"this_property": ["r²SCAN+rVV10 finite-difference Γ-point phonons with their ground state (20 atoms, 48 k-points): 2.2 min on 16 vCPUs (AMD EPYC).", "r²SCAN DFPT permittivity and Born charges with their ground state (20 atoms, 48 k-points, further k-points of its own for the field's response): 30 s on 16 vCPUs (AMD EPYC).", "Together these used 43 vCPU-minutes."]}}